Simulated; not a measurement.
{"formula": "Zr4SiN2", "space_group": "Cmcm", "property": "plasma frequency and Fermi velocity", "method": {"name": "r²SCAN", "program": "The DFT code and BoltzTraP2 26.3.1", "known_error": "In our tests on 28 metals, its plasma frequencies missed the measured ones by 13% in the median and were mostly too high, most of all in the magnets Fe and FeSn, at 1.7 and 2.6 times the measured."}, "notes": ["BoltzTraP2 interpolated the bands from 1188 irreducible k-points. The sums over the Fermi surface are at 300 K, without spin–orbit coupling. The plasma frequency is Drude's, unscreened. All electrons are taken to have one mean free path λ, which isn't calculated. Correlations that make electrons heavier are left out."], "values": {"plasma_frequency_eV": 2.87, "rms_fermi_velocity_1e5_m_per_s": 3.4, "resistivity_times_mean_free_path_1e-16_ohm_m2": 21.9, "lowest_plasma_frequency_eV": 2.06, "highest_plasma_frequency_eV": 3.52, "resistivity_times_mean_free_path_along_best_axis_1e-16_ohm_m2": 15.4, "resistivity_times_mean_free_path_along_worst_axis_1e-16_ohm_m2": 36.3}, "structure": {"cell": {"a": 3.429, "b": 10.951, "c": 11.455}, "sites": [["Zr", "4a", 0, 0, 0], ["Zr", "4c", 0, 0.425, 0.25], ["Zr", "8f", 0, 0.2677, 0.6082], ["Si", "4c", 0, 0.1073, 0.25], ["N", "8f", 0, 0.3659, 0.0623]], "relaxed_in": "r²SCAN", "starting_structure": "a calculated one from the Alexandria database"}, "ground_state": {"method": "r²SCAN", "program": "dft", "energy_above_hull_meV_per_atom": 67, "magnetic_order": "none"}, "notes_on_the_results": {"notes": ["The plasma frequency is 3.52 eV along a, 2.83 along c and 2.06 along b, with a root mean square of 2.87. On their own k-mesh, these sums have 0.42 states per eV and atom at the Fermi level.", "The resistivity times λ is 15.4 × 10⁻¹⁶ Ω m² along a, 22.4 along c and 36.3 along b, with a harmonic mean of 21.9."]}, "run_times": {"this_property": ["r²SCAN single point with band energies, 7 runs (14 atoms, 216 k-points): from 10 s (bands at 68 k-points) to 56 s (bands at 1,188 k-points) on 16 vCPUs (AMD EPYC), summing to 2.8 min.", "BoltzTraP2, band interpolation and Boltzmann transport, 4 runs (14 atoms, 7 bands): from 3 s (68 irreducible k-points) to 8 s (1,188 irreducible k-points) on 4 vCPUs (Intel Xeon), summing to 18 s.", "Together these used 46 vCPU-minutes."]}}